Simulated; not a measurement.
{"fragment": "CHCHC(O)CHCHC", "formula": "C6H4O", "face": "Mo(110)", "about": "Part of a network of reactions for the thermal atomic layer deposition of Mo on itself. The slab was cut from the crystal at rev-vdW-DF2's lattice (a = 3.149 Å), and is 6.7 Å thick, with its lowest 50% of atoms held. In rev-vdW-DF2's tests of this slab with Cl, CO and an adatom, a finer k-mesh than the energies' moved an energy of adsorption by up to 0.03 eV (1.5%), a wider cell (where the site was the same) by 0.02 eV (0.8%), and more held layers by 0.02 eV (0.9%), where the percentages are of those energies' mean size. ", "method": "Plane-wave PAW DFT. rev-vdW-DF2 made the structures and vibrations, from starts that learned potentials proposed, and r²SCAN+rVV10, optB88-vdW and RPBE are single points on those structures. optB88-vdW is close kin to rev-vdW-DF2, so their agreement shows little, and RPBE has no dispersion, so it binds large fragments too weakly. A star marks what is adsorbed. Each fragment is alone in its cell on a clean face, where a film that grows is crowded and rough. Energies are electronic, with no zero-point energy unless they say so. The slab is Mo64, with its lowest 32 atoms held, in a cell of 1.12 nm² by 22.5 Å, with a dipole correction. Its k-mesh is 2×2 shifted for structures and 3×3 for energies, which are extrapolated from a Gaussian smearing of 0.2 eV. Each energy had a search for lower electronic states. rev-vdW-DF2's also tested for a magnet, and the other methods have spin only where it found one. Free molecules and solids were relaxed in rev-vdW-DF2 too, in cells and meshes of their own, and each method has one cutoff for them and the slab. Atoms count as bonded within 1.22 times the sum of their covalent radii plus 0.1 Å, and hollows of different stacking aren't told apart. Wavenumbers are with the slab held still, so by the reduced mass the stretch of a bond to one of its atoms is too low, by up to about half where that atom is much the lighter.", "search": "The learned potential PET-MAD relaxed 112 starts, which were made by docking it at random sites. It then tried 96 changes to the lowest. Another learned potential relaxed 144 more starts. DFT relaxed 3 of the proposed structures.", "known_errors": ["Against 9 binding energies of H, O and small molecules on Ru, Rh and Ir, derived from measurements, the mean absolute error was 0.33 eV (29% of the mean size) in rev-vdW-DF2, 0.49 (43%) in r²SCAN+rVV10, 0.33 (29%) in optB88-vdW and 0.29 (25%) in RPBE. In rev-vdW-DF2, all of them were too strong. RPBE's error is mostly that of NH₃ and two alkanes, which it binds too weakly or not at all. In rev-vdW-DF2, 7 differences between them of over 0.2 eV (0.61 on average) were 25% off, and 100% had the right sign. So rev-vdW-DF2 missed our pass mark (0.2 eV and 25%, with differences under 50% off and 85% right in sign). Trends between faces are barely tested. No measured case had a halogen, a precursor or a large ligand, or was on Mo or a compound.", "A random 75 early fragments were searched again, about three times as hard and from another seed. In rev-vdW-DF2 that found a state over 0.1 eV lower (3% of a mean formation energy) in 6 of them, by at most 0.8 eV. The larger ones among them had had about 50 to 65 starts on PET-MAD, where later ones have 112."], "first_starts_that_became_something_else_on_PET-MAD": {"cyclo[C(O)CHCHCCHCH]*": 9, "CH2CHC(O)CHCC*": 1, "cyclo[C(O)CH(CH)CCHCH]*": 1, "CHCHCHC(O)CCH*": 1, "others": 2}, "formation_energy_eV": {"reaction": "6 CH4(g) + H2O(g) → CHCHC(O)CHCHC* + 11 H2(g)", "rev-vdW-DF2": 3.75, "r²SCAN+rVV10": 4.32, "optB88-vdW": 3.84, "RPBE": 6.31, "range": "2.56 eV, 56% of their mean size (0.57 eV without RPBE)", "signs": "agree"}, "in_rev-vdW-DF2": {"bonded": "C to 3 Mo (×2); C to 1 Mo (×2); C to 2 Mo (×2); O to 2 Mo", "bonds_to_the_slab_Å": {"C1–Mo(s)": [2.06, 2.17, 2.19], "C2–Mo(s)": [2.29], "C4–Mo(s)": [2.57, 2.69], "C6–Mo(s)": [2.26], "O7–Mo(s)": [2.1, 2.17], "C8–Mo(s)": [2.42, 2.45], "C10–Mo(s)": [2.21, 2.25, 2.26]}, "own_bonds_Å": {"C1–C2": 1.42, "C2–C4": 1.46, "C4–C6": 1.43, "C6–O7": 1.37, "C6–C8": 1.47, "C8–C10": 1.49}, "bader_charge_e": -2.54, "bader_charges_e": {"C1": -0.82, "C2": -0.13, "C4": -0.14, "C6": 0.38, "O7": -1.08, "C8": -0.22, "C10": -0.69}, "work_function_eV": {"clean": 4.84, "with_it": 4.42}, "d_band_centre_of_the_bonded_atoms_when_clean_eV": -0.21, "largest_move_of_a_slab_atom_Å": 0.23, "wavenumbers_cm-1": "193 214 250 280 310 319 368 392 428 432 477 499 524 568 629 717 761 808 828 855 967 1002 1040 1135 1175 1220 1280 1322 1396 2848 2965 3007 3061", "poses_and_their_eV_above_it_on_the_structures_mesh": [["C to 3 Mo (×2); C to 1 Mo (×2); C to 2 Mo (×2); O to 2 Mo", 0.0], ["C to 3 Mo (×2); C to 2 Mo; C to 1 Mo (×3); O to 2 Mo; H to 1 Mo", 0.12], ["C to 3 Mo (×2); C to 2 Mo (×3); C to 1 Mo; O to 2 Mo", 0.41]], "structure_Å": "C1 0.00 0.00 1.42; C2 0.80 0.81 2.28; H3 1.53 0.36 2.96; C4 0.72 2.26 2.31; H5 1.52 2.78 2.86; C6 -0.45 3.04 2.01; O7 -1.61 2.39 1.69; C8 -0.52 4.51 1.98; H9 0.09 5.02 2.74; C10 -1.82 5.11 1.55; H11 -2.41 5.59 2.36; Mo(s) -0.41 -1.55 0.12; Mo(s) -1.43 0.95 0.08; Mo(s) 1.46 0.94 0.09; Mo(s) 0.60 3.53 0.08; Mo(s) -2.45 3.49 0.12; Mo(s) -0.47 6.06 0.09; Mo(s) -3.18 6.13 0.06"}, "run_times": ["a search for a fragment's poses with the learned potential PET-MAD (75 atoms): 641 s on 16 vCPUs (Intel Xeon).", "relaxations with a learned potential, and not DFT (75 atoms): 21 s on one shared H100.", "rev-vdW-DF2 relaxation of a slab, 4 runs (64 to 75 atoms): 29 to 187 s each on 16 vCPUs (AMD EPYC, Intel Xeon).", "rev-vdW-DF2 single point on a slab, with a search for lower electronic states, 3 runs (64 to 75 atoms): 19 to 409 s each on 16 vCPUs (AMD EPYC, Intel Xeon).", "r²SCAN+rVV10 single point on a slab, with a search for lower electronic states, 2 runs (64 to 75 atoms): 123 to 199 s each on 16 vCPUs (AMD EPYC).", "optB88-vdW single point on a slab, with a search for lower electronic states, 2 runs (64 to 75 atoms): 37 to 82 s each on 16 vCPUs (AMD EPYC, Intel Xeon).", "RPBE single point on a slab, with a search for lower electronic states, 2 runs (64 to 75 atoms): 32 to 148 s each on 16 vCPUs (AMD EPYC, Intel Xeon).", "rev-vdW-DF2 force constants of an adsorbate by finite differences in the DFT code, 2 runs (75 atoms): 381 to 2,166 s each on 16 vCPUs (AMD EPYC, Intel Xeon)."]}